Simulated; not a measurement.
{"formula": "Ga27As26N", "space_group": "P1", "property": "point defect", "of": {"defect": "O on N's site"}, "method": {"name": "HSE06 supercell at one k-point, with the atoms held where r²SCAN left them after a search in PBEsol, and corrected for its size", "program": "VASP 6.6.1, with our DFT code for the band gap and the permittivities, and pydefect 0.10.1 for the correction", "known_error": "Twenty donors' levels were 0.13 eV from measured ones on average, but the eight deeper than 0.1 eV were 0.3 off and the worst 1.2."}, "notes": ["Charges from +1 to −1 were calculated, in a supercell of 108 atoms whose images lie 13.8 Å apart. There, at one mean-value k-point, away from Γ, VASP relaxed eleven defect structures with PBEsol, and then, with r²SCAN, the best at each charge that the defect held. A relaxation stops, often at its first step in the second functional, once it is predicted to gain under 4 meV more in the first or 8 meV in the second, and that gain is counted. One that runs out of steps may have up to 50 meV left. The size correction (after Kumagai and Oba) uses a static permittivity of 14.1.", "But for a few atoms, the crystal's cell is nearly 27 copies of a smaller one. The smaller cell's bands and phonon branches are folded into this one's zone, so a gap may be direct, or a state or mode lie at Γ, only by that folding.", "Only the nearest neighbours are listed, so longer bonds may be left out."], "caution": "Some of these results are doubtful; see the notes after them.", "structure": {"cell": {"a": 6.882, "b": 13.181, "c": 14.335, "alpha": 67.9, "beta": 85.42, "gamma": 85.01}, "sites": [["Ga", "1a", 0, 0, 0], ["Ga", "1a", 0.0177, 0.1609, 0.4059], ["Ga", "1a", 0.0405, 0.0774, 0.6989], ["Ga", "1a", 0.1148, 0.2237, 0.1156], ["Ga", "1a", 0.1475, 0.2975, 0.8168], ["Ga", "1a", 0.1812, 0.3713, 0.5194], ["Ga", "1a", 0.2198, 0.4449, 0.2231], ["Ga", "1a", 0.2599, 0.5225, 0.9256], ["Ga", "1a", 0.2938, 0.5942, 0.6295], ["Ga", "1a", 0.3386, 0.6636, 0.334], ["Ga", "1a", 0.3704, 0.7435, 0.0373], ["Ga", "1a", 0.4067, 0.8224, 0.7366], ["Ga", "1a", 0.4372, 0.8952, 0.4421], ["Ga", "1a", 0.482, 0.9686, 0.1477], ["Ga", "1a", 0.5194, 0.041, 0.8449], ["Ga", "1a", 0.573, 0.1292, 0.5289], ["Ga", "1a", 0.605, 0.1901, 0.2831], ["Ga", "1a", 0.6293, 0.2587, 0.9705], ["Ga", "1a", 0.6667, 0.3339, 0.6692], ["Ga", "1a", 0.7044, 0.3786, 0.3759], ["Ga", "1a", 0.7416, 0.4822, 0.0754], ["Ga", "1a", 0.7755, 0.5571, 0.7779], ["Ga", "1a", 0.8087, 0.6281, 0.4793], ["Ga", "1a", 0.8485, 0.6998, 0.1887], ["Ga", "1a", 0.8888, 0.7797, 0.8882], ["Ga", "1a", 0.9213, 0.8525, 0.5898], ["Ga", "1a", 0.9612, 0.9253, 0.2972], ["As", "1a", 0.0252, 0.804, 0.0298], ["As", "1a", 0.0615, 0.8817, 0.7291], ["As", "1a", 0.0897, 0.9627, 0.4333], ["As", "1a", 0.1371, 0.0294, 0.1391], ["As", "1a", 0.1745, 0.1032, 0.8408], ["As", "1a", 0.2103, 0.1797, 0.5378], ["As", "1a", 0.2466, 0.2488, 0.259], ["As", "1a", 0.2868, 0.3262, 0.9562], ["As", "1a", 0.3226, 0.3991, 0.6586], ["As", "1a", 0.368, 0.4664, 0.363], ["As", "1a", 0.3983, 0.5482, 0.066], ["As", "1a", 0.4342, 0.6257, 0.7666], ["As", "1a", 0.4671, 0.6983, 0.4716], ["As", "1a", 0.5096, 0.7718, 0.1768], ["As", "1a", 0.5456, 0.8452, 0.8783], ["As", "1a", 0.5833, 0.927, 0.577], ["As", "1a", 0.6216, 0.9983, 0.2883], ["As", "1a", 0.6572, 0.0671, 0.9875], ["As", "1a", 0.6947, 0.1435, 0.6832], ["As", "1a", 0.7669, 0.2855, 0.1136], ["As", "1a", 0.8032, 0.3612, 0.8104], ["As", "1a", 0.836, 0.4308, 0.5079], ["As", "1a", 0.8742, 0.5021, 0.2193], ["As", "1a", 0.9155, 0.5848, 0.917], ["As", "1a", 0.9494, 0.6567, 0.6188], ["As", "1a", 0.9932, 0.7295, 0.3248], ["N", "1a", 0.7264, 0.2146, 0.3984]], "relaxed_in": "r²SCAN", "starting_structure": "a calculated one from the Open Quantum Materials Database"}, "values": {"host_band_gap_eV": 1.07, "stable_charges": [1, 0, -1], "transition_levels": [{"charges": "+1/0", "above_valence_band_eV": 0.87, "below_conduction_band_eV": 0.19}, {"charges": "0/-1", "above_valence_band_eV": 0.91, "below_conduction_band_eV": 0.16}]}, "ground_state": {"method": "r²SCAN", "program": "our DFT code", "energy_above_hull_meV_per_atom": 28, "magnetic_order": "none"}, "notes_on_the_results": {"notes": ["VASP then ran HSE06 on four of the defect's structures and on the perfect cell, with the atoms held. Those are the states that were stable in r²SCAN or might become so, and the hybrid hasn't tested any other charge. The valence-band top is the perfect cell's highest level, moved by r²SCAN's step from its k-point to the true top, and the gap of 1.1 eV is HSE06's by our DFT code.", "As the Fermi level rises through the gap, the defect's charge goes from +1 to 0, then −1. (+1/0) lies 0.87 eV above the valence-band top and 0.19 eV below the conduction-band bottom. (0/−1) lies 0.91 eV above the valence-band top and 0.16 eV below the conduction-band bottom.", "Counting from the valence-band top, the study from r²SCAN's energies, in the same gap, has (+1/−1) at 0.81 eV.", "At a charge of +1, it has 4 Ga at 2.13 to 2.21 Å, where N had 4 Ga at 2.05 Å. At a charge of 0, with one unpaired electron and 45% of the atoms' spin on one Ga, it has 3 Ga at 1.98 to 2.02 Å, where N had 4 Ga at 2.05 Å (of which 1 Ga is now 2.96 Å away), and lies 0.6 Å off the site. At a charge of −1, it has 3 Ga at 1.93 to 2.07 Å, where N had 4 Ga at 2.05 Å (of which 1 Ga is now 2.99 Å away), and lies 0.8 Å off the site.", "The charge 0 is stable by only 0.02 eV, which is within this method's error, so it may not be stable at all.", "The remaining notes are on the crystal's structure and ground state.", "At its size, the gap in r²SCAN is typically 20 to 40% too narrow, by our tests, and can be under half the real one."]}, "run_times": {"this_property": ["Our DFT code, r²SCAN single point (54 atoms, 12 k-points): 3.2 min on 4 vCPUs (Intel Xeon Platinum 8375C).", "Our DFT code, HSE06 single point (54 atoms, 4 k-points): 11 min on 32 vCPUs (AMD EPYC).", "Our DFT code, r²SCAN single point with band energies (54 atoms, 20 k-points, bands at 4 k-points): 61 s on 16 vCPUs (AMD EPYC).", "Our DFT code, r²SCAN DFPT Γ-point phonons, permittivity and Born charges with their ground state (54 atoms, 36 k-points, further k-points of its own for the field's response): 2.4 h on 16 vCPUs (AMD EPYC).", "pydefect, finite-size charge corrections, 15 runs: 2 to 3 s each on 4 vCPUs, summing to 32 s.", "Its runs, timed or not, include those on the perfect crystal, and the semilocal search for the defect's structures."]}}